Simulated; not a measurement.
{"fragment": "cyclo[CH(SiI2)CHCHCHCH]", "formula": "SiC5H5I2", "face": "HfSi(210)", "about": "Part of a network of reactions for the thermal atomic layer deposition of HfSi on itself. The slab was cut from the crystal at rev-vdW-DF2's lattice (a = 6.878, b = 3.778, c = 5.234 Å), and is 6.0 Å thick, with its lowest 42% of atoms held and Si outermost. In rev-vdW-DF2 it had the lowest surface energy of 39 endings of 9 low-index faces that aren't polar, each in its smallest cell, at chemical potentials midway between those of the film's equilibria with its two neighbouring solids. In rev-vdW-DF2's tests of this slab with Cl, CO and an adatom, a finer k-mesh than the energies' moved an energy of adsorption by up to 0.004 eV (0.2%), a wider cell (where the site was the same) by 0.009 eV (0.5%), and more held layers by 0.07 eV (4.1%), where the percentages are of those energies' mean size.", "method": "Plane-wave PAW DFT. rev-vdW-DF2 made the structures and vibrations, from starts that learned potentials proposed, and r²SCAN+rVV10, optB88-vdW and RPBE are single points on those structures. optB88-vdW is close kin to rev-vdW-DF2, so their agreement shows little, and RPBE has no dispersion, so it binds large fragments too weakly. A star marks what is adsorbed. Each fragment is alone in its cell on a clean face, where a film that grows is crowded and rough. Energies are electronic, with no zero-point energy unless they say so. The slab is Hf24Si24, with its lowest 20 atoms held, in a cell of 1.07 nm² by 22.5 Å, with a dipole correction. Its k-mesh is 2×2 shifted for structures and 3×3 for energies, which are extrapolated from a Gaussian smearing of 0.2 eV. Each energy had a search for lower electronic states. rev-vdW-DF2's also tested for a magnet, and the other methods have spin only where it found one. Free molecules and solids were relaxed in rev-vdW-DF2 too, in cells and meshes of their own, and each method has one cutoff for them and the slab. Atoms count as bonded within 1.22 times the sum of their covalent radii plus 0.1 Å, and hollows of different stacking aren't told apart. Wavenumbers are with the slab held still, so by the reduced mass the stretch of a bond to one of its atoms is too low, by up to about half where that atom is much the lighter.", "search": "The learned potential PET-MAD relaxed 112 starts, which were made by docking it at random sites. It then tried 96 changes to the lowest. Another learned potential relaxed 144 more starts. DFT relaxed 5 of the proposed structures.", "known_errors": ["Against 9 binding energies of H, O and small molecules on Ru, Rh and Ir, derived from measurements, the mean absolute error was 0.33 eV (29% of the mean size) in rev-vdW-DF2, 0.49 (43%) in r²SCAN+rVV10, 0.33 (29%) in optB88-vdW and 0.29 (25%) in RPBE. In rev-vdW-DF2, all of them were too strong. RPBE's error is mostly that of NH₃ and two alkanes, which it binds too weakly or not at all. In rev-vdW-DF2, 7 differences between them of over 0.2 eV (0.61 on average) were 25% off, and 100% had the right sign. So rev-vdW-DF2 missed our pass mark (0.2 eV and 25%, with differences under 50% off and 85% right in sign). Trends between faces are barely tested. No measured case had a halogen, a precursor or a large ligand, or was on Mo or a compound.", "A random 75 early fragments were searched again, about three times as hard and from another seed. In rev-vdW-DF2 that found a state over 0.1 eV lower (3% of a mean formation energy) in 6 of them, by at most 0.8 eV. The larger ones among them had had about 50 to 65 starts on PET-MAD, where later ones have 112."], "first_starts_that_became_something_else_on_PET-MAD": {"cyclo[CH(SiI)CHCHCHCH]* + I*": 33, "cyclo[CH(Si)CHCHCHCH]* + 2 I*": 17, "[I][Si]1[CH]2[CH][CH][CH][CH]21* + I*": 10, "[CH]1[CH][CH]2[Si][CH]2[CH]1* + 2 I*": 4, "others": 5}, "formation_energy_eV": {"reaction": "2 HI(g) + SiH4(g) + 5 CH4(g) → cyclo[CH(SiI2)CHCHCHCH]* + 10.5 H2(g)", "rev-vdW-DF2": 1.55, "r²SCAN+rVV10": 2.29, "optB88-vdW": 1.43, "RPBE": 4.24, "range": "2.81 eV, 118% of their mean size (0.86 eV without RPBE)", "signs": "agree"}, "in_rev-vdW-DF2": {"bonded": "I to 1 Hf (×2); Si to 1 Hf; C to 1 Hf", "bonds_to_the_slab_Å": {"I1–Hf(s)": [3.0], "Si2–Hf(s)": [2.59], "I3–Hf(s)": [2.98], "C8–Hf(s)": [2.64]}, "own_bonds_Å": {"I1–Si2": 2.79, "Si2–I3": 2.77, "Si2–C4": 2.0, "C4–C6": 1.48, "C6–C8": 1.39, "C8–C10": 1.45, "C4–C12": 1.48, "C10–C12": 1.37}, "bader_charge_e": -0.83, "bader_charges_e": {"I1": -0.48, "Si2": 0.77, "I3": -0.47, "C4": -0.53, "C6": -0.07, "C8": -0.21, "C10": -0.06, "C12": -0.05}, "work_function_eV": {"clean": 4.4, "with_it": 4.26}, "d_band_centre_of_the_bonded_atoms_when_clean_eV": 1.39, "largest_move_of_a_slab_atom_Å": 0.19, "wavenumbers_cm-1": "33 41 45 61 69 86 94 103 108 130 144 186 239 241 380 567 655 687 738 803 808 818 870 886 943 979 1011 1053 1086 1200 1263 1353 1394 1481 3006 3062 3107 3132 3136", "poses_and_their_eV_above_it_on_the_structures_mesh": [["I to 1 Hf (×2); Si to 1 Hf; C to 1 Hf", 0.0], ["I to 1 Hf (×2); Si to 1 Hf and 1 Si; C to 1 Hf (×2); C to 2 Hf; C to 1 Si", 0.03], ["I to 1 Hf (×2); Si to 1 Hf; C to 1 Hf", 0.11], ["I to 1 Hf (×2); Si to 1 Hf; C to 1 Hf (×2); C to 2 Hf and 1 Si; C to 1 Si", 0.34]], "structure_Å": "I1 0.00 0.00 2.63; Si2 2.40 -1.05 1.68; I3 1.83 -3.59 2.64; C4 3.71 -0.63 3.12; H5 3.20 -0.98 4.03; C6 4.95 -1.33 2.75; H7 5.10 -2.40 2.83; C8 5.90 -0.38 2.39; H9 6.97 -0.60 2.26; C10 5.32 0.94 2.56; H11 5.85 1.88 2.38; C12 4.04 0.81 3.01; H13 3.34 1.62 3.22; Hf(s) -0.41 0.61 -0.27; Hf(s) 2.58 -0.75 -0.89; Hf(s) 1.95 -4.02 -0.31; Hf(s) 5.87 -0.52 -0.24"}, "run_times": ["a search for a fragment's poses with the learned potential PET-MAD (61 atoms): 491 s on 16 vCPUs (AMD EPYC).", "relaxations with a learned potential, and not DFT (61 atoms): 29 s on one shared H100.", "rev-vdW-DF2 relaxation of a slab, 6 runs (48 to 61 atoms): 68 to 273 s each on 16 vCPUs (AMD EPYC, Intel Xeon).", "rev-vdW-DF2 single point on a slab, with a search for lower electronic states, 4 runs (48 to 61 atoms): 25 to 434 s each on 16 vCPUs (AMD EPYC, Intel Xeon).", "r²SCAN+rVV10 single point on a slab, with a search for lower electronic states, 2 runs (48 to 61 atoms): 90 to 310 s each on 16 vCPUs (AMD EPYC, Intel Xeon).", "optB88-vdW single point on a slab, with a search for lower electronic states, 2 runs (48 to 61 atoms): 50 to 55 s each on 16 vCPUs (AMD EPYC).", "RPBE single point on a slab, with a search for lower electronic states, 2 runs (48 to 61 atoms): 24 to 69 s each on 16 vCPUs (AMD EPYC, Intel Xeon).", "rev-vdW-DF2 force constants of an adsorbate by finite differences in the DFT code, 3 runs (61 atoms): 302 to 660 s each on 16 vCPUs (AMD EPYC, Intel Xeon)."]}